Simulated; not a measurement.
{"formula": "MgZn2S3", "space_group": "Cmc2_1", "property": "phonon spectrum", "method": {"name": "harmonic phonons by finite displacements in r²SCAN", "program": "The DFT code for the forces and phonopy 4.13 for the interpolation, with our own scripts for the force constants and sums", "known_error": "In our tests of r²SCAN on insulators without moments, the highest optical frequency at Γ, without any longitudinal shift, was typically 1.3% from the measured one (91 crystals) and the entropy at 298 K 1.2% (62), with nine in ten within about 6 and 4%, but one soft polar mode was 30% too low."}, "notes": ["The force constants are from frozen waves at 6 distinct wavevectors, on a superlattice that is at least 12 Å across.", "The LO–TO splitting is from Born charges and ε∞ found by perturbation theory with r²SCAN.", "The optical frequencies at Γ are without the shift of the longitudinal modes.", "The sums over the modes are given whether or not the crystal survives to each temperature, and leave out anharmonicity and thermal expansion.", "An instability between the calculated wavevectors could be missed, as could a weak one to a uniform strain.", "The Debye temperature is that of a Debye spectrum with the same mean frequency, and can lie far from the usual one, which rests on the sound waves.", "The dispersion's lines are in the reciprocal axes of the conventional cell, and run from Γ up to the wave that doubles the primitive cell. A point with * is interpolated, which is least sure for the lowest branches, and can make a real mode imaginary. At ζ = 0 the longitudinal modes have their shift for that direction.", "Wavevectors q are in the reciprocal axes of the conventional cell.", "The remaining notes are on the crystal's structure and ground state.", "The gap in r²SCAN is typically 20 to 30% too narrow, by our tests."], "values": {"has_imaginary_modes": false, "highest_frequency_cm-1": 393, "optical_frequencies_at_gamma_cm-1": [75, 76, 107, 108, 118, 121, 126, 131, 133, 140, 199, 204, 205, 209, 232, 274, 278, 280, 286, 288, 292, 300, 305, 309, 316, 317, 325, 338, 342, 348, 348, 350, 353], "highest_longitudinal_frequency_at_gamma_cm-1": 393, "frequencies_at_zone_boundary_cm-1": {"q = (0, 0, 1/2)": [59, 59, 60, 60, 82, 82, 84, 84, 131, 131, 132, 132, 151, 151, 219, 219, 230, 230, 286, 286, 288, 288, 297, 297, 298, 298, 311, 311, 317, 317, 347, 347, 350, 350, 371, 371], "q = (1, 0, 0)": [65, 65, 75, 82, 89, 96, 98, 103, 111, 129, 130, 132, 137, 163, 198, 207, 229, 230, 278, 279, 285, 294, 294, 299, 299, 303, 307, 316, 318, 322, 342, 343, 350, 353, 357, 385], "q = (1/2, 1/2, 0)": [71, 71, 72, 76, 80, 98, 102, 108, 111, 121, 129, 133, 146, 156, 202, 212, 214, 235, 279, 282, 286, 290, 291, 294, 302, 306, 310, 312, 320, 322, 341, 347, 349, 349, 368, 378], "q = (1, 0, 1/2)": [84, 84, 84, 84, 90, 90, 97, 97, 102, 102, 112, 112, 177, 177, 195, 195, 234, 234, 288, 288, 291, 291, 294, 294, 302, 302, 311, 311, 320, 320, 344, 344, 360, 360, 365, 365], "q = (1/2, 1/2, 1/2)": [84, 84, 87, 87, 88, 88, 91, 91, 108, 108, 112, 112, 168, 168, 204, 204, 230, 230, 288, 288, 291, 291, 295, 295, 307, 307, 308, 308, 319, 319, 346, 346, 354, 354, 370, 370]}, "dispersion_cm-1": {"(ζ, 0, 0)": {"ζ = 0": [0, 0, 0, 75, 76, 107, 108, 118, 121, 126, 131, 134, 140, 199, 204, 207, 209, 232, 274, 278, 280, 289, 292, 300, 300, 305, 315, 316, 325, 331, 338, 342, 348, 348, 349, 393], "ζ = 1/2*": [37, 42, 74, 84, 89, 101, 103, 107, 113, 119, 124, 133, 137, 187, 196, 209, 222, 232, 271, 279, 285, 288, 297, 300, 300, 304, 312, 315, 323, 325, 342, 342, 348, 350, 353, 390], "ζ = 1": [65, 65, 75, 82, 89, 96, 98, 103, 111, 129, 130, 132, 137, 163, 198, 207, 229, 230, 278, 279, 285, 294, 294, 299, 299, 303, 307, 316, 318, 322, 342, 343, 350, 353, 357, 385]}, "(0, ζ, 0)": {"ζ = 0": [0, 0, 0, 75, 76, 107, 108, 118, 121, 126, 131, 133, 140, 200, 204, 205, 209, 233, 277, 278, 280, 286, 289, 300, 305, 309, 316, 317, 318, 326, 338, 343, 348, 349, 353, 392], "ζ = 1/2*": [60, 65, 76, 81, 84, 90, 100, 105, 105, 126, 128, 135, 148, 172, 188, 215, 217, 233, 280, 282, 287, 289, 293, 294, 304, 306, 309, 311, 317, 320, 341, 346, 351, 352, 366, 379], "ζ = 1": [65, 65, 75, 82, 89, 96, 98, 103, 111, 129, 130, 132, 137, 163, 198, 207, 229, 230, 278, 279, 285, 294, 294, 299, 299, 303, 307, 316, 318, 322, 342, 343, 350, 353, 357, 385]}, "(0, 0, ζ)": {"ζ = 0": [0, 0, 0, 75, 76, 107, 108, 118, 121, 126, 131, 133, 140, 199, 204, 205, 210, 232, 274, 278, 286, 289, 292, 300, 304, 309, 315, 316, 317, 325, 342, 348, 348, 349, 353, 386], "ζ = 1/4*": [34, 35, 71, 72, 75, 95, 95, 105, 111, 125, 127, 134, 137, 193, 212, 213, 222, 227, 280, 283, 286, 288, 295, 297, 302, 305, 314, 316, 317, 317, 346, 348, 348, 352, 355, 382], "ζ = 1/2": [59, 59, 60, 60, 82, 82, 84, 84, 131, 131, 132, 132, 151, 151, 219, 219, 230, 230, 286, 286, 288, 288, 297, 297, 298, 298, 311, 311, 317, 317, 347, 347, 350, 350, 371, 371]}}, "density_of_states": {"bin_width_cm-1": 20, "percent_of_modes": [0, 0, 1, 6, 13, 8, 7, 1, 2, 2, 5, 5, 0, 1, 16, 14, 2, 12, 4, 1]}, "mean_frequency_cm-1": 224, "mean_frequency_by_element_cm-1": {"Mg": 261, "Zn": 148, "S": 262}, "debye_temperature_of_the_mean_frequency_K": 430, "widest_gap_cm-1": 36, "branch_groups": [{"branches": 18, "range_cm-1": [0, 235], "kinetic_energy_percent": {"Zn": 57, "S": 29, "Mg": 15}}, {"branches": 12, "range_cm-1": [271, 331], "kinetic_energy_percent": {"S": 81, "Zn": 14}}, {"branches": 6, "range_cm-1": [338, 393], "kinetic_energy_percent": {"S": 52, "Mg": 46}}], "zero_point_energy_meV_per_atom": 41.7, "vibrational_free_energy_meV_per_atom": {"50 K": 41, "100 K": 38, "200 K": 24, "298 K": -1, "600 K": -117, "1000 K": -329}, "vibrational_entropy_J_per_K_mol_atoms": {"50 K": 2.6, "100 K": 8.4, "200 K": 19.6, "298 K": 28.0, "600 K": 44.4, "1000 K": 57.0}, "isochoric_heat_capacity_J_per_K_mol_atoms": {"50 K": 5.3, "100 K": 12.1, "200 K": 19.7, "298 K": 22.3, "600 K": 24.2, "1000 K": 24.7}, "isochoric_specific_heat_at_298_K_J_per_g_K": 0.532, "mean_on_site_force_constant_N_per_m": {"Mg": 113, "Zn": 109, "S": 145}, "rms_displacement_along_one_axis_at_298_K_Å": {"Mg": 0.108, "Zn": 0.106, "S": 0.096}, "rms_displacement_along_one_axis_at_0_K_Å": {"Mg": 0.059, "Zn": 0.048, "S": 0.051}, "rms_displacement_by_axis_at_298_K_Å": {"Mg": {"a": 0.106, "b": 0.106, "c": 0.113}, "Zn": {"a": 0.105, "b": 0.105, "c": 0.107}, "S": {"a": 0.095, "b": 0.095, "c": 0.097}}}, "structure": {"cell": {"a": 11.644, "b": 6.723, "c": 6.317}, "sites": [["Mg", "4a", 0, 0.1704, 0], ["Zn", "8b", 0.1686, 0.3349, 0.4986], ["S", "4a", 0, 0.1779, 0.6125], ["S", "8b", 0.1726, 0.3394, 0.1278]], "relaxed_in": "r²SCAN", "starting_structure": "a calculated one from the Alexandria database"}, "ground_state": {"method": "r²SCAN", "program": "dft", "energy_above_hull_meV_per_atom": 17, "magnetic_order": "none"}, "notes_on_the_results": {"notes": ["The zone's boundary is listed only where a wave doubles the cell. The softest mode there has 58% of its kinetic energy on Zn and 33% on S, and moves the atoms mostly along a. Zn moves furthest."]}, "run_times": {"this_property": ["r²SCAN single point, 21 runs (12 atoms, 64 k-points): 17 to 22 s each on 4 vCPUs (AMD EPYC), summing to 7.0 min.", "r²SCAN single point, 66 runs (24 atoms, 32 k-points): 9 to 18 s each on 16 vCPUs (AMD EPYC), summing to 15 min.", "r²SCAN DFPT permittivity and Born charges with their ground state (12 atoms, 36 k-points, further k-points of its own for the field's response): 20 s on 16 vCPUs (AMD EPYC).", "phonopy, phonon spectrum and thermal properties from given force constants (12 atoms): 3 s on 4 vCPUs (AMD EPYC).", "phonopy, phonon density of states from given force constants (12 atoms): 2 s on 4 vCPUs (AMD EPYC).", "phonopy, phonon dispersion from given force constants (12 atoms): 2 s on 4 vCPUs (AMD EPYC).", "Together these used 4.5 vCPU-hours."]}}